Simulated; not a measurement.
{"formula": "Cs2SrP2O7", "space_group": "C2/c", "property": "orbital make-up of the electronic states", "method": {"name": "r²SCAN, with Löwdin's projections of the states", "program": "our DFT code", "known_error": "In our tests on 61 crystals, our DFT code and VASP agreed within 0.05 eV on a centre and 1 point on a share nine times in ten, but another choice of orbitals often changes a share by 10 to 60% of itself, and typically moves a centre by 0.1 eV, or by 0.3 for an early metal's d and 0.7 for a metal's p."}, "notes": ["Our DFT code projects the states on free atoms' orbitals, made orthogonal by Löwdin's method, and our own script averages over energy, so counts and shares are approximate.", "A shell's centre is the mean energy of the middle 80% of its filled states, over all its element's atoms, and its marks are the means around their 10% and 90% points. Its count includes its share of the bonds, so a formally empty shell has one too.", "What a shell has below the lowest energy that is counted, as in the 2s bands of N, O and F, is left out, so its count can be short.", "Energies are from the valence-band top, and states are counted down to −12 eV, or −17 for Cs 5p. A shell may have gaps between its marks, so its centre is a mean and needn't be a level. Weight in a distant band can pull a mark far out, and the centre too.", "The shares of the highest filled and the lowest empty state are means over any states that are degenerate with them. Those within 0.3 eV can differ, since a flatter band nearby can outweigh that state.", "The empty d shell of Sr is projected on for the shares, and not for the counts.", "The empty d shell of Cs isn't projected on, so the other atoms' shares take in part of that weight.", "The d shell of Sr is wide enough to take in part of the neighbours' states, so its weight in the filled states can be too high.", "These states are calculated without spin–orbit coupling, which would split Cs 5p.", "The remaining notes are on the crystal's structure and ground state.", "The gap in r²SCAN is typically 20 to 30% too narrow, by our tests."], "caution": "Some of these results are doubtful; see the notes after them.", "structure": {"cell": {"a": 10.58, "b": 6.079, "c": 13.522, "beta": 106.37}, "sites": [["Cs", "8f", 0.144, 0.2737, 0.6666], ["Sr", "4c", 0.25, 0.25, 0], ["P", "8f", 0.0351, 0.232, 0.3676], ["O", "4e", 0, 0.3278, 0.25], ["O", "8f", 0.0975, 0.2096, 0.1099], ["O", "8f", 0.1059, 0.0132, 0.3699], ["O", "8f", 0.1208, 0.4145, 0.4281]], "relaxed_in": "r²SCAN", "starting_structure": "a measured one from the Crystallography Open Database"}, "values": {"filled_shells": {"Cs 5p": {"electrons_per_atom": 5.9, "centre_eV": -6.27, "lower_mark_eV": -6.7, "upper_mark_eV": -5.0}, "P 3p": {"electrons_per_atom": 1.1, "centre_eV": -4.69, "lower_mark_eV": -8.5, "upper_mark_eV": -2.1}, "O 2p": {"electrons_per_atom": 5.1, "centre_eV": -2.27, "lower_mark_eV": -5.8, "upper_mark_eV": -0.3}}, "shares_within_0.3_eV_of_the_valence_band_top_percent": {"O 2p": 97, "Sr 4d": 1, "the rest": 2}, "shares_within_0.3_eV_of_the_conduction_band_bottom_percent": {"Sr 4d": 6, "O 2p": 2, "P 3p": 1, "the rest": 90}, "shares_of_the_highest_filled_state_percent": {"O 2p": 99, "the rest": 1}, "shares_of_the_lowest_empty_state_percent": {"Sr 4d": 5, "P 3p": 1, "O 2p": 1, "the rest": 93}}, "ground_state": {"method": "r²SCAN", "program": "our DFT code", "energy_above_hull_meV_per_atom": 0, "magnetic_order": "none"}, "notes_on_the_results": {"notes": ["The highest energy at which Cs 5p holds most of the states is −5.71 eV, and the next band begins 0.20 eV above that.", "The rest of the states lies in shells that aren't named, such as most elements' outer s, or in no orbital, as between the atoms. At the conduction-band bottom it is so large that the named shells are a poor description. Most metals' empty p shells aren't projected on, so their neighbours' counts and shares take in part of that weight."]}, "run_times": {"this_property": ["Our DFT code, r²SCAN single point with density of states, 2 runs (24 atoms, 5×5×5 k-mesh, 11×11×11 k-mesh for the density of states): 1.7 to 1.8 min each on 16 vCPUs (AMD EPYC).", "Of these, the runs added for the analysis of the shells (methods run: r²SCAN) used 27 vCPU-minutes.", "Of these, the runs added for the analysis of the band edges (methods run: r²SCAN) used 29 vCPU-minutes.", "A calculation may also rest on runs that weren't added for it."]}}